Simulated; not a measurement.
{"formula": "Li4P2S6", "space_group": "P-3m1", "property": "lattice thermal conductivity", "of": {"temperature_K": 600}, "method": {"name": "the phonons' Boltzmann equation with three-phonon, four-phonon and isotope scattering, and wave-like tunnelling between branches, on forces from r²SCAN", "program": "The DFT code, phono3py 4.13 and FourPhonon 1.3, with our own scripts for the force constants", "known_error": "In our tests near 300 K, some in PBEsol, crystals that were too anharmonic for this method or had imaginary modes came out at 0.3 to 4 times the measured value."}, "notes": ["The crystal is taken as perfectly ordered, and any mixing of its elements on one kind of site, as in a solid solution, would usually lower the conductivity, and greatly if their masses differ widely.", "An element's sites are numbered in the order in which the structure lists them.", "Wavevectors q are in the reciprocal axes of the conventional cell.", "The remaining notes are on the crystal's structure and ground state.", "The gap in r²SCAN is typically 20 to 30% too narrow, by our tests."], "caution": "Some of these results are doubtful; see the notes after them.", "values": {"conductivity_W_per_m_K": null}, "structure": {"cell": {"a": 10.541, "c": 6.608}, "sites": [["Li", "6g", 0.3331, 0, 0], ["Li", "6h", 0.3335, 0, 0.5], ["P", "2c", 0, 0, 0.3302], ["P", "2d", "1/3", "2/3", 0.1654], ["P", "2d", "1/3", "2/3", 0.8239], ["S", "6i", 0.1082, 0.8918, 0.7412], ["S", "6i", 0.2253, 0.7747, 0.2392], ["S", "6i", 0.4416, 0.5584, 0.7534]], "relaxed_in": "r²SCAN", "starting_structure": "a calculated one from the Materials Cloud three-dimensional crystals database, as copied in the data set Massive Atomic Diversity"}, "ground_state": {"method": "r²SCAN", "program": "dft", "energy_above_hull_meV_per_atom": 0, "magnetic_order": "none"}, "notes_on_the_results": {"notes": ["The conductivity isn't settled, since at 600 K the calculated widths of its phonons are on average 14.8% of their frequencies, and we trust this perturbation theory only up to 8%. Without four-phonon scattering, whose calculated rates are unsure once they are so high, the mean width would be 6.4%. The fitted force constants give no imaginary phonon.", "The solution itself came to 0.99 W/(m K), as a mean over directions. That and the figures below may be far off, and count as no values. In our tests, crystals that were too anharmonic mostly came out at 0.4 to 0.9 times their measured conductivities, but CuI at 4 times. The force constants were fitted to the forces in 40 randomly displaced supercells, with Born charges found by perturbation theory with r²SCAN.", "By direction, the solution came to 1.06 W/(m K) in the plane of a and b, and 0.87 along c.", "The heat capacity is 2.24 MJ/(m³ K). In displacements as large as classical thermal motion's, the cubic forces are 25% of the harmonic ones. The strongest bonds set that figure, which says little of a loosely held atom. Over all the modes, most of which carry little heat, the phonons' widths are on average 14.8% of their frequencies, and would be 6.4% without four-phonon scattering. Four-phonon collisions make 18% of the scattering of those that carry the heat.", "Half of the heat is carried by phonons below 56 cm⁻¹, and nine tenths below 222, in a spectrum that reaches 612 and whose widest gap runs from 461 to 534. Half is carried by free paths of over 5.0 nm, in modes that hold 0.61% of the heat capacity. Half is carried by phonons that are faster than 3.5 km/s, and half by those that live longer than 1.4 ps. These medians follow whichever modes still carry the heat, so more scattering can raise them.", "By frequency, in steps of 100 cm⁻¹ from zero, the shares of the heat are 81, 8, 2, 1, 1 and 6%, with 1% above 600. By branch, counted from the lowest at each wavevector, the first 6 carry 13, 33, 20, 2, 7 and 6%, and the other 102 together 19%.", "These are the 8 modes with the largest shares of the heat on this mesh of 175 wavevectors, each with its number of equivalent wavevectors, its frequency, speed and lifetime, and their joint share: branch 3 at q = (1/5, 0, 0), ×6, 47 cm⁻¹, 6.2 km/s, 3.0 ps, 8.9%; branch 2 at q = (1/5, 0, 0), ×6, 29 cm⁻¹, 3.9 km/s, 5.8 ps, 6.7%; branch 2 at q = (0, 1/5, 1/7), ×6, 37 cm⁻¹, 3.5 km/s, 7.2 ps, 6.1%; branch 2 at q = (1/5, 0, 1/7), ×6, 37 cm⁻¹, 3.5 km/s, 5.8 ps, 4.9%; branch 3 at q = (0, 0, 1/7), ×2, 38 cm⁻¹, 5.0 km/s, 5.0 ps, 3.6%; branch 5 at q = (1/5, 1/5, 1/7), ×12, 82 cm⁻¹, 4.7 km/s, 0.92 ps, 2.2%; branch 5 at q = (1/5, 1/5, 0), ×6, 79 cm⁻¹, 5.1 km/s, 1.4 ps, 2.2%; branch 3 at q = (1/5, 0, 1/7), ×6, 56 cm⁻¹, 5.2 km/s, 1.1 ps, 2.1%. The modes nearest Γ also stand for the longer waves that the mesh misses, so their shares, and those of the lowest frequencies, depend on the mesh. The four-phonon rates are sampled at random, so the lifetime and share of a mode that is scattered mostly that way can be far off.", "It would be 15% higher without four-phonon scattering, 1% higher with one isotope of each element, and the same by relaxation times. Tunnelling between modes gives 49% of it, or 0.49 W/(m K), which is left out of the shares of the heat above. Our own correction for the longest sound waves, which phono3py's mesh samples poorly, gives 9% of the conductivity. In grains of 100 nm, whose walls scatter every phonon, it is 0.95 W/(m K), or 96% as much. That includes 0.49 W/(m K) of tunnelling, which was calculated again with the walls' scattering added to the modes' widths. Of the heat in those grains, tunnelling aside, half is carried below 63 cm⁻¹ and nine tenths below 267, and the lowest three branches carry 63%. With tunnelling, the conductivity within such a grain is 1.01 W/(m K) along a, 1.01 along b and 0.82 along c. Tunnelling isn't calculated again for the mean values without four-phonon scattering and with one isotope of each element, but is held at 0.49 W/(m K).", "By the fitted force constants, the lowest optical mode at Γ is 81 cm⁻¹, moving the atoms mostly along c, with 70% of its kinetic energy on S (47% on S1 and 12% on S3) and 28% on P (19% on P1); and the lowest mode of the waves that double the cell, at M, is 53 cm⁻¹, moving the atoms mostly along c, with 69% of its kinetic energy on S (33% on S3 and 32% on S2) and 23% on P (11% on P2 and 11% on P3). A mode can be low because its atoms are heavy, so these shares needn't show which atom is held most loosely.", "At 600 K its phonons are strongly damped. Heat then also shifts their frequencies, which is left out, and can change the value by a third or more.", "A separate calculation of its harmonic spectrum, by frozen waves, found no imaginary mode at its own wavevectors.", "The remaining notes are on the crystal's structure and ground state.", "Learned potentials relaxed some other structures of this formula and put them higher, and DFT didn't calculate them, so one may still be lower."]}, "run_times": {"this_property": ["Drawing of randomly displaced supercells: 3 s on 4 vCPUs (AMD EPYC).", "r²SCAN single point, 44 runs: from 9 s (108 atoms, 4 k-points) to 44 s (180 atoms, 2×2×2 k-mesh) on 16 vCPUs (AMD EPYC), summing to 13 min.", "r²SCAN DFPT permittivity and Born charges with their ground state (36 atoms, 18 k-points, further k-points of its own for the field's response): 36 s on 16 vCPUs (AMD EPYC).", "phono3py and FourPhonon, phonon Boltzmann transport with three-phonon scattering and randomly sampled four-phonon processes, after a fit of force constants to given forces (36 atoms, 175 three-phonon q-points): 5.8 min on 16 vCPUs (Intel Xeon).", "Together these used 5.1 vCPU-hours."]}}